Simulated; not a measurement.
{"formula": "NaNpI6", "space_group": "R-3", "property": "Mössbauer parameters", "of": {"nucleus": "237Np"}, "method": {"name": "r²SCAN", "program": "dft", "known_error": "In our tests its isomer shifts missed 6 measured ones by 6 mm/s on average, of a range of 92."}, "notes": ["The parameters are for atoms at rest. They are calculated with harder PAW data than usual. Velocities are for the γ ray of 59.54 keV. They are calculated without the U, on the structure and in the magnetic order that r²SCAN+U gave. The coupling is eQVzz, for the ground level's tabulated quadrupole moment Q of +3886 mb (Stone, IAEA, INDC(NDS)-0833, 2021).", "The isomer shift is against NpAl₂, from the density at the nucleus by a straight line that is fitted to the measured shifts of 6 sites. So few sites, of which only one is in a metal, make the known error itself unsure. The one of Np(VI) was missed by 16 mm/s when it was left out of the fit. We haven't compared this nucleus's calculated couplings with measured ones.", "Spin–orbit coupling is left out, which can move the gradients at and beside Np and I. In our tests it moved some heavy elements' by next to nothing, and Bi's in Bi₂Se₃ by over half.", "The gradients are those of the magnetic state, whose order, uneven filling of the orbitals or slight distortion can give a site a gradient or an asymmetry that the structure's symmetry forbids.", "The remaining notes are on the crystal's structure and ground state.", "The ground state's moments on neptunium are the spins alone, without the orbital moments that spin–orbit coupling brings. The real moments on neptunium, and their order, may be quite different, or they may vanish.", "r²SCAN+U can choose the wrong magnetic order, or give one to a crystal that really has none."], "caution": "The crystal's structure or ground state is in some doubt; see the notes after the results.", "structure": {"cell": {"a": 7.46, "c": 21.636}, "sites": [["Na", "3a", 0, 0, 0], ["Np", "3b", 0, 0, 0.5], ["I", "18f", 0.0199, 0.3309, 0.4192]], "relaxed_in": "r²SCAN+U (U = 1 eV on Np)", "starting_structure": "a calculated one from the Alexandria database"}, "values": {"sites": {"Np": {"isomer_shift_mm_per_s": -5, "quadrupole_coupling_mm_per_s": null}}}, "ground_state": {"method": "r²SCAN+U", "program": "dft", "energy_above_hull_meV_per_atom": 143, "magnetic_order": "antiferromagnetic"}, "notes_on_the_results": {"notes": ["At Np the calculation gives a quadrupole coupling eQVzz of −2.48 mm/s, from Vzz = −1.27 at 44° to its shortest bond (to I) and η = 0.93, with Vzz in 10²¹ V/m².", "No quadrupole coupling is given as a value, since the f shell may be partly filled, and this calculation can't be relied on for which of its orbitals are filled.", "No hyperfine field is given, since at Np it usually comes mostly from the 5f electrons' orbital moment, which needs spin–orbit coupling.", "The remaining notes are on the crystal's structure and ground state.", "In its magnetic order, a distortion strains the crystal by up to 0.2% and shifts atoms by up to 0.01 Å, which is averaged out in the structure that is given.", "The electrons with a U may settle in several states, and this is the lowest that a search found in this cell."]}, "run_times": {"this_property": ["r²SCAN single point, 2 runs (16 atoms, spin-polarised): 45 s (18 k-points) and 3.1 min (75 k-points) on 16 vCPUs (Intel Xeon).", "r²SCAN single point with electric field gradients (16 atoms, 75 k-points, spin-polarised, 800 eV cutoff): 20 min on 16 vCPUs (Intel Xeon).", "Together these used 6.4 vCPU-hours."]}}